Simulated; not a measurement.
{"formula": "Ca2Mn2O5", "space_group": "Cm", "property": "Bader charges", "method": {"name": "r²SCAN+U (U = 1.7 eV on Mn), with Bader's analysis of the density", "program": "our DFT code", "known_error": "In our tests on over 100 crystals, our DFT code's and VASP's mean charges of an element differed by 0.01 e in the median, and by about 0.3 e at most, in perchlorates, where our DFT code's match a calculation with all the electrons."}, "notes": ["Sites are numbered by element in the order of the structure's list, and are given only where an element's atoms differ by 0.05 e or more.", "A Bader charge is not an oxidation state: in a salt it's usually smaller, and in an alloy it also counts how the atoms share the space.", "Our own script averages the atoms' charges, and gives any maximum of the density on a bond between two like atoms of a non-metal or metalloid to those atoms.", "Electrons between the atoms, as in an electride, count as an atom's unless the density has a maximum there.", "The remaining notes are on the crystal's structure and ground state.", "r²SCAN+U can choose the wrong magnetic order, or give one to a crystal that really has none."], "caution": "The crystal's structure or ground state is in some doubt; see the notes after the results.", "values": {"mean_charges_e": {"Ca": 1.59, "Mn": 1.73, "O": -1.33}, "charges_of_unlike_sites_e": {"Mn1": 1.48, "Mn2": 1.68, "Mn3": 1.89, "O1": -1.39, "O2": -1.37, "O3": -1.31, "O4": -1.31, "O5": -1.31, "O6": -1.34}, "mean_basin_volumes_Å3": {"Ca": 11.6, "Mn": 9.2, "O": 13.8}}, "structure": {"cell": {"a": 7.663, "b": 14.961, "c": 5.373, "beta": 134.1}, "sites": [["Ca", "4b", 0, 0.1417, 0], ["Ca", "4b", 0.0439, 0.3561, 0.0314], ["Mn", "2a", 0.0894, 0, 0.6181], ["Mn", "2a", 0.4643, 0, 0.5086], ["Mn", "4b", 0.0174, 0.2489, 0.5043], ["O", "2a", 0.1401, 0, 0.0478], ["O", "2a", 0.4435, 0, 0.85], ["O", "4b", 0.0703, 0.3826, 0.5652], ["O", "4b", 0.2654, 0.2338, 0.004], ["O", "4b", 0.2704, 0.2421, 0.5096], ["O", "4b", 0.4633, 0.379, 0.4203]], "relaxed_in": "r²SCAN+U (U = 1.7 eV on Mn)", "starting_structure": "a calculated one from the Materials Project"}, "ground_state": {"method": "r²SCAN+U", "program": "our DFT code", "energy_above_hull_meV_per_atom": 70, "magnetic_order": "ferromagnetic", "kind_of_order_is_decided_in_this_method": false}, "notes_on_the_results": {"notes": ["The remaining notes are on the crystal's structure and ground state.", "The crystal's relaxation began in space group P1 with 18 atoms in the primitive cell, and ended within 0.03 Å of the higher symmetry of space group Cm.", "Another structure of this formula, one from the Materials Project in space group Pbam, lies 37 meV per atom below the crystal.", "The crystal comes out as a metal with its U, which suits insulators: a U favours moments, and an order of charges or orbitals that would open a gap can be missed."]}, "run_times": {"this_property": ["Our DFT code, r²SCAN+U single point with Bader charges (18 atoms, 486 k-points, spin-polarised): 5.2 min on 16 vCPUs (Intel Xeon)."]}}